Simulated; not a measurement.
{"formula": "BaTeSe", "space_group": "Imm2", "property": "electric field gradients and quadrupole couplings", "method": {"name": "r²SCAN+rVV10", "program": "dft", "known_error": "In our tests on 74 crystals, 83 quadrupole couplings of various elements lay typically 10% from the measured ones, and within 25% four times in five, though small ones can be far off."}, "notes": ["The gradients are for atoms at rest. Vzz is the tensor's principal value of largest size. A coupling is the size of eQVzz/h, for the isotope's tabulated quadrupole moment Q (Stone, IAEA, INDC(NDS)-0833, 2021). A site's number counts its element's sites in the structure's order.", "Spin–orbit coupling is left out, which can move the gradients at and beside Te. In our tests it moved some heavy elements' by next to nothing, and Bi's in Bi₂Se₃ by over half."], "caution": "Some of these results are doubtful; see the notes after them.", "values": {"sites": {"Ba1": {"Vzz_1e21_V_per_m2": 1.5, "asymmetry": 0.93, "Vzz_axis": "along c (towards a neighbouring Se)", "isotope": "137Ba", "quadrupole_coupling_size_MHz": 8.56, "highest_NQR_line_MHz": 4.86}, "Ba2": {"Vzz_1e21_V_per_m2": -3.19, "asymmetry": 0.37, "Vzz_axis": "along c (towards a neighbouring Te)", "isotope": "137Ba", "quadrupole_coupling_size_MHz": 18.2, "highest_NQR_line_MHz": 9.32}, "Te1": {"Vzz_1e21_V_per_m2": 25.7, "asymmetry": 0.14}, "Te2": {"Vzz_1e21_V_per_m2": -81.7, "asymmetry": 0.39}, "Se1": {"Vzz_1e21_V_per_m2": 24.3, "asymmetry": 0.21}, "Se2": {"Vzz_1e21_V_per_m2": 40.7, "asymmetry": 0.04}}}, "structure": {"cell": {"a": 4.401, "b": 5.504, "c": 17.458}, "sites": [["Ba", "2a", 0, 0, 0], ["Ba", "2a", 0, 0, 0.2821], ["Te", "2a", 0, 0, 0.4767], ["Te", "2a", 0, 0, 0.6512], ["Se", "2a", 0, 0, 0.8092], ["Se", "2b", 0, 0.5, 0.6439]], "relaxed_in": "r²SCAN+rVV10", "starting_structure": "a calculated one from the Alexandria database"}, "ground_state": {"method": "r²SCAN+rVV10", "program": "dft", "energy_above_hull_meV_per_atom": 101, "magnetic_order": "none"}, "notes_on_the_results": {"notes": ["At Te1, Te2, Se1 and Se2, a coarser mesh of k-points may change the gradient by up to a quarter, or by 0.04 × 10²¹ V/m² where it is small.", "Where the asymmetry is near 1, Vzz's sign and axis say little."]}, "run_times": {"this_property": ["r²SCAN+rVV10 single point with electric field gradients, 2 runs (6 atoms): 23 s (972 k-points) and 36 s (1,875 k-points) on 16 vCPUs (AMD EPYC)."]}}